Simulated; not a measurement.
{"formula": "SrAu6Si", "space_group": "R-3m", "property": "Mössbauer parameters", "of": {"nucleus": "197Au"}, "method": {"name": "r²SCAN", "program": "dft", "known_error": "Those of linear gold(I) were 11 to 38% too small, and those of square-planar gold(III) up to 1.9 mm/s off, most of all where the measured one is near zero."}, "notes": ["Spin–orbit coupling is left out, which can move the gradients at and beside Au. In our tests it moved some heavy elements' by next to nothing, and Bi's in Bi₂Se₃ by over half.", "The line was fitted to shifts from −1.47 to +2.45 mm/s, so one outside that range may be further off."], "values": {"sites": {"Au": {"isomer_shift_mm_per_s": null, "quadrupole_splitting_mm_per_s": -1.69, "Vzz_1e21_V_per_m2": -15.8, "asymmetry": 0.23, "Vzz_axis": "towards a neighbouring Si"}}}, "structure": {"cell": {"a": 6.728, "c": 13.198}, "sites": [["Sr", "3a", 0, 0, 0], ["Au", "18h", 0.1356, 0.8644, 0.2317], ["Si", "3b", 0, 0, 0.5]], "relaxed_in": "r²SCAN", "starting_structure": "a calculated one from the Alexandria database"}, "ground_state": {"method": "r²SCAN", "program": "dft", "energy_above_hull_meV_per_atom": 57, "magnetic_order": "none"}, "notes_on_the_results": {"notes": ["The parameters are for atoms at rest. Velocities are for the γ ray of 77.3 keV. The splitting has the sign of eQVzz, for the ground level's tabulated quadrupole moment Q of +547 mb (Stone, IAEA, INDC(NDS)-0833, 2021).", "At Au the isomer shift comes out as +3.10 mm/s.", "By Löwdin's projections in the DFT code, Au's d orbitals hold 9.70 electrons, and dxy + dx²−y² − (dxz + dyz)/2 − dz² is +0.11, with z along the axis of Vzz. These counts move charge from anions to cations, so they compare only between sites with like neighbours, and to about 0.03 electron. A positive imbalance makes Vzz more positive, but uneven p orbitals, which aren't counted, often outweigh it.", "The isomer shift is against a source in Pt, from the density at the nucleus by a straight line that is fitted to the measured shifts of 12 sites. It misses those by nearly a fifth of their range, so the shift isn't given as a value."]}, "run_times": {"this_property": ["r²SCAN single point with electric field gradients (8 atoms, 2,160 k-points): 2.8 min on 4 vCPUs (Intel Xeon).", "r²SCAN single point with electric field gradients on a coarser k-mesh as a check (8 atoms, 11×11×11 k-mesh): 48 s on 4 vCPUs (Intel Xeon).", "r²SCAN single point (8 atoms, 676 k-points): 23 s on 4 vCPUs (AMD EPYC).", "Together these used 16 vCPU-minutes."]}}